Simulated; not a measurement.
{"material": "amorphous SiO₂/largely crystalline HfO₂ with an oxide layer of 75% Mo and 25% P", "family": "dipole layers between amorphous silica and largely crystalline hafnia", "design": {"dopant": "Mo", "codopant": "P", "share": 25}, "added_cations_1e14_per_cm2": {"Mo": 5.44, "P": 1.81}, "method": "Learned potentials made this structure. NEP89 quenched the two films, and PET-MAD relaxed them, and then, with every mass set to 25 u, melted the middle of the stack at 5000 K, held it at 3200 K for 4.5 ps, cooled it to 1400 K in 9 ps and then to 100 K, and relaxed it. r²SCAN at 500 eV (PAW, Γ point, dipole correction) then relaxed it for up to 12 steps, towards 0.12 eV/Å. Atoms tagged 0 stayed where the potentials put them, and those tagged 2 moved as one body. The undoped stacks' and crystalline oxides' values were calculated beforehand in the DFT code, with the same PAW files. A threshold shift is the vacuum step of a blank, which is the same stack with a layer of HfO₂, less this stack's. In trials with P alone, no chain of bonds joined the silica to the hafnia in 3 of 16 cells. The shift of such a cell is that of two separate faces with the oxide between them, and not of a bonded gate stack.", "check_against_measurements": "This method missed its check: for six elements, differences between mean shifts were 0.32 V off, where 0.25 was allowed and predicting no change gives 0.44. That supports a large change's direction, and not its size. The other quantities are unchecked. No measured shift was compared for Mo. No measured shift was compared for P.", "limits": "There is no silicon channel, gate metal or fixed charge, and the layer was put at the interface by hand. The potentials have no explicit long-range electrostatics. PET-MAD's energies favour large dipoles more than r²SCAN's do, so it probably exaggerates differences between layers. The slab's free faces can set its gap. The melt's height is fixed by an assumed volume for each oxide, which the added thickness mostly repeats.", "note": "This is one small glass. Its step scatters from glass to glass by 0.6 to 1.2 V, depending on the layer, so only the mean of many is a prediction. A state's shares are as the DFT code divides it among the atoms, and another division would give other shares.", "zero_of_the_shifts": "The blank only adds HfO₂ to HfO₂, which should shift nothing, yet its vacuum step lies 0.26 ± 0.05 V from that of the stack with no layer, for an unknown cause. So the zero of these shifts is unsure by about that much, and those from the blank were mostly more negative than the measured ones. This layer's mean shift is negative from the blank and positive from the stack with no layer, so the calculation doesn't show which way it moves a threshold.", "r2SCAN": {"vacuum_step_hafnia_less_silica_eV": -2.019, "slab_gap_eV": 1.642, "highest_filled_state_shares": {"O": 0.93, "Si": 0.03, "Hf": 0.03, "Mo": 0.0, "P": 0.0}, "lowest_empty_state_shares": {"O": 0.38, "Si": 0.0, "Hf": 0.05, "Mo": 0.57, "P": 0.0}, "threshold_shift_V": 1.245, "largest_force_left_eV_per_angstrom": 0.914, "dopants": {"Mo": {"effective_coordination_number": 3.97, "oxygen_bond_angstrom": 1.795, "share_of_its_oxygens_on_Si": 0.0, "share_of_its_oxygens_on_Hf": 0.76}, "P": {"effective_coordination_number": 3.97, "oxygen_bond_angstrom": 1.537, "share_of_its_oxygens_on_Si": 0.0, "share_of_its_oxygens_on_Hf": 0.88}}, "Si_O_Si_bridges": 48, "oxygens_on_one_Si": 1, "O_O_bonds": 0}, "structure_from_the_learned_potentials": {"cell_angstrom": [10.5, 10.5, 31.0], "elements": "O O O O O O Si O O O O Si O Si O O O O O O Si Si O O O Si O O Si Si O O Si O O O Si Si O O O Si O Si O Si O O O O O Si Si Si O O Si Si O Si O Si O Si O O O Si O O O Si O O O Hf O O O Hf Hf Hf O O O Hf Hf O O O O O O O O O O O Hf O O Hf O Hf O Hf O O Hf Hf O O Hf O O Hf Hf Hf O O O O O Hf Hf Hf O O O O O O Hf O O O Hf Hf O O Hf Hf O O O O O Mo Mo O O Mo O O P O O Mo O O O O O O O Mo O P O O O O O Mo O", "tags": "1000110101101101010001000110101111010011010010111001100011011011001000101211222212112122121222211111122121122121211221122221211112122112111222121111111111111111111111111111111", "positions_angstrom": [[0.167, 5.655, 12.654], [0.661, 9.747, 8.324], [6.392, 0.08, 6.059], [7.056, 6.276, 7.949], [9.24, 1.094, 11.883], [6.576, 4.421, 9.788], [3.548, 4.322, 8.571], [2.236, 9.816, 14.491], [1.014, 5.761, 5.701], [1.794, 9.356, 10.937], [6.094, 7.959, 12.771], [2.032, 4.522, 6.0], [3.992, 6.804, 11.832], [6.584, 9.341, 10.088], [0.21, 8.219, 6.206], [8.575, 2.098, 9.592], [8.786, 9.761, 7.049], [3.638, 5.354, 9.781], [6.623, 9.384, 8.473], [3.448, 2.837, 9.218], [7.683, 5.137, 8.88], [4.667, 8.266, 11.978], [4.848, 4.446, 7.602], [6.923, 8.059, 6.124], [3.56, 4.6, 5.348], [10.325, 6.122, 9.671], [5.012, 4.306, 11.853], [0.083, 6.417, 8.112], [1.554, 10.275, 9.652], [8.781, 2.547, 8.073], [7.516, 8.114, 10.634], [2.511, 4.632, 12.11], [1.939, 9.519, 12.698], [3.601, 9.219, 12.686], [0.452, 0.403, 5.946], [0.468, 3.015, 12.082], [10.4, 6.648, 6.502], [6.131, 1.59, 6.626], [0.704, 4.855, 10.192], [8.856, 7.558, 12.78], [1.228, 3.154, 5.551], [0.934, 4.518, 11.78], [7.602, 1.926, 7.186], [0.953, 1.858, 6.512], [0.058, 7.352, 10.683], [5.069, 4.354, 5.995], [8.769, 5.756, 9.878], [5.088, 8.954, 10.563], [7.243, 2.854, 11.74], [2.431, 1.623, 7.122], [10.278, 2.245, 7.566], [0.332, 1.436, 11.713], [7.974, 1.573, 11.004], [3.51, 1.493, 8.314], [5.62, 2.829, 5.674], [5.017, 1.381, 7.78], [7.424, 7.299, 12.064], [6.564, 4.301, 11.417], [8.871, 6.285, 6.016], [3.797, 5.279, 11.4], [0.791, 1.136, 10.172], [7.275, 6.494, 6.357], [7.206, 5.666, 12.029], [10.397, 7.245, 12.316], [2.263, 4.556, 7.612], [8.531, 4.134, 7.941], [7.005, 0.304, 10.701], [10.399, 9.663, 6.878], [6.222, 5.468, 5.602], [3.064, 0.186, 9.123], [9.637, 3.005, 16.6], [7.186, 9.444, 6.938], [0.497, 6.226, 22.002], [3.95, 10.257, 25.64], [1.997, 6.401, 19.595], [9.122, 5.874, 21.192], [9.186, 2.611, 23.638], [7.446, 7.817, 25.594], [7.452, 10.26, 25.642], [5.697, 3.858, 25.222], [5.734, 3.91, 21.729], [7.449, 1.2, 24.117], [1.575, 2.121, 16.016], [7.362, 1.368, 21.978], [3.948, 2.564, 25.589], [9.18, 3.94, 18.483], [3.952, 6.445, 24.116], [9.199, 0.081, 23.828], [5.821, 9.283, 20.799], [3.947, 5.008, 25.648], [8.426, 10.411, 16.644], [2.192, 2.604, 23.637], [0.452, 5.004, 25.652], [9.194, 7.858, 23.636], [5.701, 0.082, 23.825], [7.225, 3.761, 18.21], [6.515, 1.713, 16.31], [5.551, 5.428, 20.365], [2.418, 2.591, 21.541], [0.15, 5.399, 18.041], [9.221, 10.36, 20.808], [5.702, 9.11, 25.214], [5.695, 2.608, 23.634], [5.724, 7.36, 21.328], [7.447, 5.009, 25.652], [9.11, 2.47, 21.437], [8.464, 5.989, 19.125], [0.442, 2.562, 25.592], [9.196, 3.859, 25.226], [5.777, 9.334, 18.511], [5.701, 5.329, 23.832], [4.919, 10.135, 16.534], [7.449, 6.448, 24.122], [3.904, 6.828, 21.982], [4.316, 0.207, 19.212], [2.203, 9.107, 25.215], [0.453, 6.442, 24.119], [5.898, 2.361, 18.177], [3.904, 1.163, 21.969], [2.208, 7.854, 23.63], [7.442, 2.566, 25.595], [3.956, 7.815, 25.588], [9.2, 5.332, 23.84], [9.064, 0.208, 18.605], [3.949, 1.196, 24.114], [2.043, 7.404, 21.476], [0.483, 1.943, 21.972], [7.404, 6.633, 22.014], [2.401, 10.011, 17.466], [0.458, 7.813, 25.586], [4.836, 4.389, 15.503], [2.201, 5.326, 23.829], [9.2, 9.111, 25.22], [6.797, 0.558, 18.894], [6.059, 7.448, 19.252], [0.45, 10.254, 25.645], [3.074, 0.393, 15.705], [5.674, 0.711, 21.143], [0.859, 9.136, 21.707], [2.197, 0.078, 23.826], [0.448, 1.194, 24.119], [2.198, 3.858, 25.222], [2.291, 3.896, 19.954], [5.702, 7.857, 23.63], [0.11, 0.832, 17.473], [5.59, 2.541, 20.262], [6.68, 8.554, 16.835], [1.756, 4.928, 18.587], [6.786, 10.461, 15.889], [3.545, 2.185, 14.584], [4.659, 4.103, 18.307], [8.019, 7.322, 17.787], [9.534, 7.838, 20.641], [2.468, 4.642, 16.893], [0.413, 2.248, 17.006], [2.011, 1.195, 19.948], [0.36, 9.513, 19.287], [5.416, 5.71, 18.384], [3.823, 3.918, 22.069], [4.108, 6.639, 17.846], [6.898, 10.331, 14.228], [0.818, 3.031, 18.286], [8.947, 2.064, 19.396], [4.041, 2.106, 17.132], [8.106, 8.852, 18.79], [2.505, 10.201, 19.212], [1.222, 0.536, 12.7], [10.207, 9.193, 20.707], [2.937, 8.726, 20.125], [7.82, 4.102, 21.724], [9.294, 7.33, 16.722], [0.927, 8.241, 13.026], [9.915, 4.164, 20.424], [3.578, 3.363, 15.92], [6.713, 6.042, 17.122]]}, "structure_after_r2SCAN": {"cell_angstrom": [10.5, 10.5, 31.0], "elements": "O O O O O O Si O O O O Si O Si O O O O O O Si Si O O O Si O O Si Si O O Si O O O Si Si O O O Si O Si O Si O O O O O Si Si Si O O Si Si O Si O Si O Si O O O Si O O O Si O O O Hf O O O Hf Hf Hf O O O Hf Hf O O O O O O O O O O O Hf O O Hf O Hf O Hf O O Hf Hf O O Hf O O Hf Hf Hf O O O O O Hf Hf Hf O O O O O O Hf O O O Hf Hf O O Hf Hf O O O O O Mo Mo O O Mo O O P O O Mo O O O O O O O Mo O P O O O O O Mo O", "tags": "1000110101101101010001000110101111010011010010111001100011011011001000101211222212112122121222211111122121122121211221122221211112122112111222121111111111111111111111111111111", "positions_angstrom": [[0.076, 5.582, 12.639], [0.661, 9.747, 8.324], [6.392, 0.08, 6.059], [7.056, 6.276, 7.949], [9.258, 1.106, 11.907], [6.563, 4.419, 9.779], [3.548, 4.322, 8.571], [2.109, 9.618, 14.401], [1.014, 5.761, 5.701], [1.7, 9.383, 10.956], [6.104, 8.011, 12.79], [2.032, 4.522, 6.0], [4.06, 6.803, 11.814], [6.599, 9.341, 10.078], [0.21, 8.219, 6.206], [8.615, 2.102, 9.604], [8.786, 9.761, 7.049], [3.603, 5.362, 9.783], [6.623, 9.384, 8.473], [3.448, 2.837, 9.218], [7.683, 5.137, 8.88], [4.69, 8.28, 11.971], [4.848, 4.446, 7.602], [6.923, 8.059, 6.124], [3.56, 4.6, 5.348], [10.303, 6.093, 9.643], [4.959, 4.246, 11.818], [0.083, 6.417, 8.112], [1.552, 10.28, 9.632], [8.781, 2.547, 8.073], [7.496, 8.087, 10.624], [2.445, 4.767, 12.107], [1.912, 9.396, 12.678], [3.569, 9.199, 12.626], [0.452, 0.403, 5.946], [0.512, 3.009, 12.088], [10.4, 6.648, 6.502], [6.131, 1.59, 6.626], [0.668, 4.806, 10.145], [8.816, 7.515, 12.761], [1.228, 3.154, 5.551], [0.892, 4.518, 11.722], [7.602, 1.926, 7.186], [0.953, 1.858, 6.512], [0.059, 7.303, 10.67], [5.069, 4.354, 5.995], [8.754, 5.742, 9.903], [5.102, 8.984, 10.567], [7.248, 2.854, 11.73], [2.431, 1.623, 7.122], [10.278, 2.245, 7.566], [0.338, 1.447, 11.721], [7.987, 1.576, 10.998], [3.51, 1.493, 8.314], [5.62, 2.829, 5.674], [5.017, 1.381, 7.78], [7.38, 7.284, 12.053], [6.523, 4.282, 11.4], [8.871, 6.285, 6.016], [3.802, 5.295, 11.388], [0.825, 1.141, 10.212], [7.275, 6.494, 6.357], [7.121, 5.663, 12.029], [10.328, 7.175, 12.282], [2.263, 4.556, 7.612], [8.531, 4.134, 7.941], [7.06, 0.285, 10.695], [10.399, 9.663, 6.878], [6.222, 5.468, 5.602], [3.064, 0.186, 9.123], [8.738, 4.076, 15.662], [7.186, 9.444, 6.938], [-0.434, 7.25, 21.164], [3.024, 11.323, 24.795], [1.122, 7.37, 18.784], [8.212, 6.898, 20.305], [8.26, 3.677, 22.794], [6.52, 8.883, 24.75], [6.526, 11.326, 24.798], [4.771, 4.924, 24.378], [4.813, 5.007, 20.852], [6.522, 2.266, 23.273], [0.646, 3.24, 14.976], [6.468, 2.391, 21.146], [3.021, 3.63, 24.745], [8.314, 4.95, 17.576], [3.026, 7.511, 23.272], [8.273, 1.147, 22.984], [4.902, 10.374, 19.961], [3.02, 6.074, 24.803], [7.553, 11.459, 15.697], [1.266, 3.67, 22.793], [-0.474, 6.07, 24.808], [8.268, 8.924, 22.792], [4.775, 1.148, 22.981], [6.405, 4.688, 17.232], [5.549, 2.74, 15.408], [4.608, 6.557, 19.558], [1.477, 3.653, 20.702], [-0.717, 6.41, 17.155], [8.306, 11.351, 19.899], [4.775, 10.176, 24.37], [4.769, 3.674, 22.79], [4.818, 8.455, 20.512], [6.521, 6.075, 24.807], [8.19, 3.5, 20.562], [7.549, 6.979, 18.228], [-0.484, 3.628, 24.748], [8.27, 4.925, 24.382], [4.794, 10.398, 17.696], [4.774, 6.395, 22.988], [3.989, 11.218, 15.853], [6.523, 7.514, 23.278], [2.992, 7.904, 21.152], [3.388, 1.317, 18.44], [1.276, 10.173, 24.371], [-0.473, 7.508, 23.275], [4.987, 3.41, 17.298], [2.962, 2.224, 21.143], [1.282, 8.92, 22.786], [6.515, 3.632, 24.751], [3.03, 8.881, 24.743], [8.274, 6.398, 22.996], [8.22, 1.242, 17.658], [3.022, 2.262, 23.27], [1.129, 8.39, 20.573], [-0.457, 2.985, 21.143], [6.497, 7.69, 21.16], [1.451, 11.147, 16.681], [-0.469, 8.879, 24.742], [3.879, 5.174, 14.595], [1.274, 6.392, 22.985], [8.274, 10.177, 24.376], [5.938, 1.538, 17.912], [5.259, 8.544, 18.428], [-0.476, 11.32, 24.801], [2.2, 0.946, 14.808], [4.74, 1.782, 20.367], [-0.052, 10.143, 20.822], [1.271, 1.144, 22.982], [-0.478, 2.26, 23.275], [1.272, 4.924, 24.378], [1.417, 4.837, 19.059], [4.775, 8.923, 22.786], [-0.777, 1.882, 16.449], [4.754, 3.572, 19.42], [5.76, 9.645, 16.058], [0.884, 5.894, 17.694], [5.86, 11.491, 15.086], [2.94, 2.687, 13.873], [3.873, 5.223, 17.497], [7.114, 8.303, 16.883], [8.664, 8.84, 19.735], [1.685, 5.609, 16.119], [-0.481, 3.316, 16.016], [1.036, 2.205, 19.197], [-0.491, 10.559, 18.411], [4.427, 6.882, 17.578], [2.914, 4.958, 21.209], [3.115, 7.84, 17.096], [5.777, 11.212, 13.43], [-0.055, 4.027, 17.336], [8.099, 3.066, 18.522], [3.06, 3.209, 16.401], [7.492, 9.806, 17.789], [1.597, 11.262, 18.424], [1.25, 0.583, 12.811], [9.312, 10.209, 19.806], [2.074, 9.76, 19.282], [6.904, 5.139, 20.84], [8.27, 8.152, 15.698], [0.888, 8.135, 12.979], [9.016, 5.188, 19.551], [2.628, 4.11, 14.932], [5.684, 7.109, 16.281]]}, "run_times": ["melt and quench of 2 cells with the learned potential PET-MAD, 64 runs (175 atoms): 2,249 to 5,786 s each on 4 vCPUs (AMD EPYC, Intel Xeon).", "r²SCAN relaxation, 127 runs (175 atoms): 171 to 1,363 s each on 16 vCPUs (AMD EPYC, Intel Xeon).", "HSE06 single point, 3 runs (175 atoms): 626 to 751 s each on 16 vCPUs (AMD EPYC).", "r²SCAN relaxation (175 atoms): 1,046 s on 16 vCPUs (Intel Xeon)."]}